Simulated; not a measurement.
{"formula": "Mg3ZnO4", "space_group": "Cmmm", "property": "point defect", "of": {"defect": "O vacancy", "site": ["O", "4h", 0.2452, 0, 0.5]}, "method": {"name": "r²SCAN supercell at one k-point, searched from several starting structures in PBEsol, corrected for its size, and set against HSE06's band edges", "program": "VASP 6.6.1, with our DFT code for the band edges and the permittivity, and pydefect 0.10.1 for the correction", "known_error": "Seven anion vacancies' levels were 0.6 eV from measured ones on average; formation energies were 0.5 eV off for Schottky and Frenkel pairs, nearly all in halides, and a like calculation of neutral oxygen vacancies was 0.8 eV off."}, "notes": ["The remaining notes are on the crystal's structure and ground state.", "The gap in r²SCAN is typically 20 to 30% too narrow, by our tests."], "caution": "Some of these results are doubtful; see the notes after them.", "structure": {"cell": {"a": 5.965, "b": 8.44, "c": 2.987}, "sites": [["Mg", "2a", 0, 0, 0], ["Mg", "4f", 0.25, 0.25, 0.5], ["Zn", "2b", 0.5, 0, 0], ["O", "4h", 0.2452, 0, 0.5], ["O", "4i", 0, 0.2473, 0]], "relaxed_in": "r²SCAN", "starting_structure": "a calculated one from the Alexandria database"}, "values": {"host_band_gap_eV": 5.29, "stable_charges": [2, 1, 0], "further_charges_may_be_stable": true, "transition_levels": [{"charges": "+2/+1", "above_valence_band_eV": 2.7, "below_conduction_band_eV": 2.59}, {"charges": "+1/0", "above_valence_band_eV": 3.17, "below_conduction_band_eV": 2.12}], "formation_energy_with_fermi_level_at_valence_band_top_eV": {"+2": -3.11, "+1": -0.41, "0": 2.75}, "formation_energy_with_fermi_level_in_mid_gap_eV": 2.18, "growth_for_these_energies": {"favours_the_defect": "most", "chemical_potentials_from_elements_at_0_K_eV": {"O": -3.27}, "in_equilibrium_with": ["the phases into which the crystal would decompose, in its place", "elemental Zn", "solid ZnO from the Materials Project"]}, "opposite_growth": {"chemical_potentials_from_elements_at_0_K_eV": {"O": -1.1}, "in_equilibrium_with": ["the phases into which the crystal would decompose, in its place", "O₂ gas at 1000 K and 1 bar"], "adds_to_formation_energy_eV": 2.17}, "unpaired_electrons": {"+2": 0, "+1": 1, "0": 0}, "capture_of_a_carrier": {"charge_before": 1, "captures": "hole", "zero_phonon_line_eV": 2.7, "relaxation_energy_eV": 1.04, "mean_phonon_energy_meV": 57, "huang_rhys_factor": 18.3, "classical_barrier_to_nonradiative_capture_eV": 0.66, "emission_peak_if_radiative_eV": 1.65, "emission_width_at_300_K_eV": 0.64}}, "ground_state": {"method": "r²SCAN", "program": "our DFT code", "energy_above_hull_meV_per_atom": 24, "magnetic_order": "none"}, "notes_on_the_results": {"notes": ["Charges from +2 to 0 were calculated, in a supercell of 96 atoms whose images lie 10.3 Å apart. There, at one mean-value k-point, away from Γ, VASP relaxed seven defect structures with PBEsol, and then, with r²SCAN, the best at each charge that the defect held. A relaxation stops, often at its first step in the second functional, once it is predicted to gain under 4 meV more in the first or 8 meV in the second, and that gain is counted. One that runs out of steps may have up to 50 meV left. The size correction (after Kumagai and Oba) uses a static permittivity of 12.0 to 12.8 by axis. Of two sites it is on the one that is lowest at a charge of +2, by 0.44 eV in PBEsol. Its other charges were started only there, and on another site its levels may differ.", "Aligned by the mean electrostatic potential, HSE06's valence-band top lies 0.94 eV below r²SCAN's, and its conduction-band bottom 0.16 eV above r²SCAN's, whose gap is 4.19 eV with the supercell's settings. Unless it is said below, a deep level stays put while those edges move, so its depth changes by that edge's shift.", "At a charge of +2, its 4 nearest Mg (at first 2.10 Å away) move about 0.2 Å outwards, and its 2 nearest Zn (at first 2.13 Å away) move about 0.15 Å outwards. At a charge of +1, with one unpaired electron, its 4 nearest Mg (at first 2.10 Å away) move about 0.1 Å outwards, and its 2 nearest Zn (at first 2.13 Å away) move by under 0.05 Å on average. At a charge of 0, its 4 nearest Mg (at first 2.10 Å away) move about 0.1 Å outwards, and its 2 nearest Zn (at first 2.13 Å away) move about 0.25 Å inwards.", "These energies put the crystal 24 meV per atom above its competing phases of other formulas, which is within the functional's error, so it is taken as level with them, which narrows the chemical potentials' range or fixes them.", "At a charge of +1 the defect can capture a hole from the valence-band top, which frees 2.70 eV. The atoms then move, by 2.0 amu^½ Å in mass-weighted distance, and give 1.04 eV to phonons, so the emission peaks at 1.65 eV. Of that relaxation, 0.43 eV is the correction for the cell's size, mostly for the ions' polarisation beyond it. The motion and its forces are only those within the cell. By the forces that set off that motion, the phonons' mean energy is 57 meV, and so the Huang–Rhys factor is 18. That makes the band 0.57 eV wide at half its height in the cold, and 0.64 eV at 300 K. The two states' parabolas cross 0.66 eV up, which is the classical barrier to capture without light. Any error in HSE06's gap passes into these energies. Stiff modes rule the phonons' mean energy, so the Huang–Rhys factor is a lower bound. The hole is taken from its band's edge, though by this method it first traps itself in this crystal, by 0.63 eV, which would lower the zero-phonon line by as much. In our tests in GaN, this method's emission peaks were 0.15 to 0.9 eV too low.", "No run was made at a negative charge, since the search stops where PBEsol shows no level of the defect's own for more electrons, so such a state isn't ruled out.", "O₂ is taken as no richer than at 1000 K and 1 bar, and all else is at 0 K. With the Fermi level less than 1.56 eV above the valence-band top its energy is below zero, so it would form until it had pushed the Fermi level back.", "HSE06 often makes so wide a gap too narrow, by a few tenths of an eV or, in the widest, by over 2 eV, so levels may lie further from one edge or both than is given, and one just inside the true gap may be missed. The edges' error also passes into the formation energies of charged states, and of those with a shallow or localised carrier.", "Another form of this crystal is 1 meV per atom lower, so this one may be unstable to a distortion that this supercell can't hold."]}, "run_times": {"this_property": ["Our DFT code, r²SCAN single point (8 atoms, 120 k-points): 3 s on 4 vCPUs (AMD EPYC).", "Our DFT code, HSE06 single point with band energies (8 atoms, 105 k-points, bands at 4 k-points): 17 s on 16 vCPUs (Intel Xeon).", "Our DFT code, r²SCAN single point with band energies (8 atoms, 250 k-points, bands at 4 k-points): 4 s on 4 vCPUs (AMD EPYC).", "Our DFT code, r²SCAN DFPT Γ-point phonons, permittivity and Born charges with their ground state (8 atoms, 120 k-points, further k-points of its own for the field's response): 10 s on 16 vCPUs (AMD EPYC).", "pydefect, finite-size charge corrections, 9 runs: 1 to 3 s each on 4 vCPUs (AMD EPYC), summing to 20 s.", "Its runs, timed or not, include those on the perfect crystal, and any on an element, but not those behind its hull of competing phases."]}}